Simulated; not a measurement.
{"formula": "Na3Dy3PaS8", "space_group": "R-3m", "property": "refractive index and optical absorption", "method": {"name": "r²SCAN by independent particles, moved to HSE06's gap, without excitons, local fields, phonons or spin–orbit coupling", "program": "our DFT code", "known_error": "We have no test on magnets or with 4f electrons held in the core, and in our tests on 54 other crystals with direct gaps over 1.2 eV, it missed the refractive index measured below the gap by 3% on average."}, "notes": ["Spin–orbit coupling, which is left out, splits a partly filled f shell, and may change the gap and this spectrum markedly.", "The onsets share the error of HSE06's gap. We have no test on such magnets, and in our tests on four magnetic dioxides of actinides HSE06 missed the measured gap by 0.3 eV on average.", "The remaining notes are on the crystal's structure and ground state.", "Few compounds of Pa have been made, so a missing competing phase is likelier than usual.", "Dy is calculated as trivalent, with its 4f electrons held in the core, so their moment and levels are left out. Its PAW file is pslibrary's, regenerated with an added f projector that was set by agreement with VASP.", "A partly filled 5f shell has several states in r²SCAN, and a calculation can end in one that is up to 0.1 eV per atom above the lowest, with another gap and another ranking of the magnetic orders.", "r²SCAN puts the filled 5f levels of protactinium too high and the empty ones too low, so the real gap may be much wider than r²SCAN's.", "The ground state's values with spin–orbit coupling are our DFT code's without it, plus the changes that VASP finds in r²SCAN, since our DFT code can't add it with our PAW files that hold 4f electrons in the core.", "r²SCAN can choose the wrong magnetic order, or give one to a crystal that really has none."], "caution": "The crystal's structure or ground state is in some doubt; see the notes after the results.", "structure": {"cell": {"a": 7.989, "c": 19.898}, "sites": [["Na", "9d", 0.5, 0, 0.5], ["Dy", "9e", 0.5, 0, 0], ["Pa", "3a", 0, 0, 0], ["S", "6c", 0, 0, 0.2577], ["S", "18h", 0.1659, 0.8341, 0.0746]], "relaxed_in": "r²SCAN", "starting_structure": "a calculated one from the Alexandria database"}, "values": {"refractive_index_at_long_wavelengths": 2.18, "electronic_permittivity": 4.73, "refractive_index_at_589_nm": 2.19, "refractive_index_at_589_nm_by_polarisation": {"across c": 2.23, "along c": 2.11}, "birefringence_at_long_wavelengths": 0.163, "birefringence_at_589_nm": 0.128, "abbe_number": null, "onset_of_direct_absorption_at_1_per_μm_eV": 1.84, "onset_above_band_gap_eV": 0.12, "onset_of_direct_absorption_at_10_per_μm_eV": 4.58, "direct_absorption_at_589_nm_per_μm": 2.2, "efficiency_of_an_ideal_solar_cell_0.5_μm_thick_by_direct_absorption_percent": 19.6}, "ground_state": {"method": "r²SCAN", "program": "our DFT code", "energy_above_hull_meV_per_atom": 20, "magnetic_order_without_4f_moments": "ferromagnetic", "kind_of_order_is_decided_in_this_method": false}, "notes_on_the_results": {"notes": ["Every transition is moved up by 1.23 eV, which makes the least direct gap 1.73 eV, as in HSE06. That is also its band gap, to within 0.02 eV.", "The transition across r²SCAN's least direct gap, at Γ, is weak: its Kane energy 2|p|²/m is 0.01 eV, as a mean over polarisations (0.00 across c and 0.04 along c). The first transition at that point whose mean Kane energy is 1 eV or more lies 2.75 eV higher.", "Some polarisation reaches 1 per μm at 1.84 eV, and at 1.94 eV all of them do, a spread of 0.11 eV. By axis, it is first reached at 1.84 eV across c and 1.94 eV along c.", "Up to 9 eV, the mean ε₂, smoothed by 0.1 eV, has peaks of 0.53 at 2.0 eV, 0.33 at 3.1 eV, 6.8 at 5.3 eV and 8.1 at 8.4 eV.", "Light of 589 nm lies above the direct gap, so the index there is the real part of a complex one, which we haven't tested and which can change fast with the wavelength. The mean index doesn't rise from 656 nm to 486, where it is 2.32 and 2.28, so it has no Abbe number.", "Sunlight (AM1.5G) offers 21.8 mA/cm² above the band gap of 1.72 eV, of which a film 500 nm thick on a mirror, with no reflection at its front, absorbs 15.0. With only the radiative loss of a perfect absorber with that gap, a film's efficiency would be 19.6%. That is as uncertain as the absorption near the edge.", "The shift exceeds the gap that it corrects, so the strength of the absorption near the edge is uncertain. Where that absorption is strong, the index is uncertain too, even at long wavelengths. In a magnet one shift for all transitions is crude, and those within an ion's own shell, which colour many such crystals, are missing. With Pa, spin–orbit coupling could lower the edge by anything from almost nothing to about 1.2 eV, and no value from this spectrum is corrected for that. If p, d or f levels of Pa form a band edge, spin–orbit coupling mixes them, which can brighten a weak or forbidden transition, though not one that parity forbids, and can shrink the spread between polarisations. The 4f electrons of Dy are held in the core, so every transition from or to them is missing, and the real crystal can absorb light below these onsets. r²SCAN misplaces the f levels of Pa, so the transitions from or to them are unreliable.", "The remaining notes are on the crystal's structure and ground state.", "The ground state's moments on protactinium are the spins alone, without the orbital moments that spin–orbit coupling brings. The real moments on protactinium, and their order, may be quite different, or they may vanish.", "The magnetic order is undecided, since the lowest states are too close to rank with confidence. The spins lie 8.0 Å or more apart and hardly couple, so they would be paramagnetic at all but the lowest temperatures.", "The gap depends on the order: in r²SCAN and on the same k-points, another state, with opposed spins and no net moment, has a gap that is 0.07 eV wider.", "The ground state's band edges weren't searched for again with spin–orbit coupling, so its gap with that may be too wide."]}, "run_times": {"this_property": ["Our DFT code, HSE06 single point with band energies, 2 runs (15 atoms, 3×3×3 k-mesh, bands at 4 k-points, spin-polarised): 4.1 to 9.6 min each on 16 vCPUs (Intel Xeon).", "Our DFT code, PBEsol+U single point, 6 runs (15 atoms, 2×2×2 k-mesh, spin-polarised): 5 to 76 s each on 4 vCPUs (AMD EPYC), summing to 4.4 min.", "Our DFT code, PBEsol+U search for the lowest filling of the orbitals (15 atoms, 2×2×2 k-mesh, spin-polarised, light settings): 11 s on 4 vCPUs (AMD EPYC).", "Our DFT code, r²SCAN single point with independent-particle optics, 2 runs (15 atoms, 128 k-points, spin-polarised): 14 s (1 k-point for the optics, 50 empty bands) and 2.1 min (95 empty bands, k·p interpolation between the k-points) on 16 vCPUs (AMD EPYC).", "Together these used 4.6 vCPU-hours."]}}